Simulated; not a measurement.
{"formula": "YCu2", "space_group": "Imma", "property": "relaxed structure and ground state", "method": {"name": "r²SCAN+D3", "program": "dft", "in_general": "The crystal is relaxed with density functional theory in a plane-wave PAW code, using r²SCAN+D3, with spin. That is r²SCAN, a meta-GGA functional, with the D3(BJ) correction for dispersion forces. DFT starts from a learned potential's guess (PET-MAD or PET-OMat) where that lies near the starting structure, and from the starting structure too where the guess goes far. A few collinear magnetic orders are tried wherever a moment survives, and the relaxation keeps the starting symmetry unless such an order lowers it. All this is at 0 K, for perfectly ordered crystals, without zero-point energy, spin–orbit coupling or a Hubbard U. D3 adds an attraction between pairs of atoms, whose strength goes by their elements and their numbers of neighbours. It is used with Becke–Johnson damping and without its three-body term. D4 has one, but its pair terms differ too, since they depend on charges and have other fitted numbers. In the binding between layers, chains or molecules, that difference outweighed the triples in about half of 38 crystals that we compared. For some elements the pairs' strength can change abruptly with the number of neighbours, which put steps of up to 75 meV per atom in the energies of their measured crystals as we scaled the cells. Such steps turned up with Cr, Mn, Fe, Co, Ni, Ge, Mo, Tc, Ru, Pd, In, Sn, W, Re, Tl and Pb, though seldom with some of them."}, "structure": {"cell": {"a": 4.242, "b": 6.776, "c": 7.198}, "sites": [["Y", "4e", 0, 0.25, 0.045], ["Cu", "8h", 0, 0.054, 0.6648]], "relaxed_in": "r²SCAN+D3", "starting_structure": "a measured one from the Crystallography Open Database", "before_relaxation": {"space_group": "Imma", "cell": {"a": 4.308, "b": 6.891, "c": 7.303}, "sites": [["Y", "4e", 0, 0.25, 0.046], ["Cu", "8h", 0, 0.052, 0.662]]}}, "values": {"volume_Å3_per_atom": 17.24, "density_g_per_cm3": 6.93, "formation_energy_eV_per_atom": -0.224, "band_gap_eV": 0.0, "magnetic_order": "none"}, "measured": ["Measured at an unlisted temperature: a = 4.308 Å, b = 6.891 Å and c = 7.303 Å (Kejriwal and Ryba, Acta Crystallographica 16, 853, 1963; COD 2310298). The relaxed volume is 4.6% smaller. In the measured cell, the relaxed fractional coordinates put every atom within 0.03 Å of its measured place."], "notes_on_the_results": {"notes": ["Relaxed YCu₂: space group Imma, 6 atoms in the primitive cell, 17.24 Å³ per atom, 6.93 g/cm³", "Neighbours: Y has 12 Cu at 2.92 to 3.08 Å and 4 Y (2 at 3.45 and 2 at 3.63 Å). Cu has 4 Cu (2 at 2.45, 1 at 2.48 and 1 at 2.66 Å) and 6 Y at 2.92 to 3.08 Å.", "Formation energy: −0.224 eV per atom, from hcp Y (space group P6_3/mmc, ferromagnetic in r²SCAN+D3, unlike the real metal; the moments lower it by about 40 meV per atom) and fcc Cu (space group Fm-3m).", "Magnetism: no moments. No lower state came from starting with parallel or opposed spins.", "Band gap (r²SCAN+D3): none, so it is a metal. The density of states at the Fermi level, averaged over about 0.1 eV, is 0.60 per eV per atom."]}, "run_times": {"this_calculation": ["r²SCAN+D3 single point, 10 runs: from 7 s (6 atoms, 320 k-points, light settings) to 76 s (6 atoms, 320 k-points, spin-polarised, light settings) on 4 vCPUs (Intel Xeon), summing to 6.7 min.", "r²SCAN+D3 single point, 2 runs (12 atoms, 180 k-points, spin-polarised, light settings): 33 s each on 16 vCPUs (Intel Xeon).", "r²SCAN+D3 relaxation (6 atoms, 360 k-points, 7 steps): 79 s on 4 vCPUs (Intel Xeon).", "r²SCAN+D3 relaxation (6 atoms, 1,008 k-points, 8 steps): 40 s on 16 vCPUs (AMD EPYC).", "r²SCAN+D3 single point with band energies (6 atoms, 500 k-points, bands at 356 k-points): 7 s on 16 vCPUs (AMD EPYC).", "s-dftd3, D3 dispersion energies at several volumes (6 atoms): 1 s on 4 vCPUs (Intel Xeon).", "Together these used 62 vCPU-minutes."]}}